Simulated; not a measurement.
{"formula": "Fe4NiIr2", "space_group": "C2/c", "property": "altermagnetism and spin splitting", "method": {"name": "r²SCAN", "program": "dft", "known_error": "Its classing of a given order agreed with a second analysis for all 137 antiferromagnets in our tests, so it is as sure as the calculated order and structure."}, "notes": ["The values leave out spin–orbit coupling.", "The remaining notes are on the crystal's structure and ground state.", "r²SCAN puts the magnetic metals Cr, Fe and Co too low in energy beside many of their compounds, so one that has been made can seem unstable, most of all where that element is among its competing phases.", "r²SCAN can give a metal moments that are too large, or that the real one lacks, and can choose the wrong order."], "caution": "The crystal's structure or ground state is in some doubt; see the notes after the results.", "structure": {"cell": {"a": 15.103, "b": 4.619, "c": 5.054, "beta": 92.09}, "sites": [["Fe", "8f", 0.0651, 0.0982, 0.3997], ["Fe", "8f", 0.1371, 0.4099, 0.0307], ["Ni", "4e", 0, 0.5792, 0.25], ["Ir", "8f", 0.2109, 0.0843, 0.6752]], "relaxed_in": "r²SCAN", "starting_structure": "a calculated one from the Alexandria database"}, "values": {"is_altermagnet": false, "largest_spin_moment_within_a_sphere_μB": 3.03, "best_other_order_less_best_altermagnet_meV_per_magnetic_atom": -147}, "ground_state": {"method": "r²SCAN", "program": "dft", "energy_above_hull_meV_per_atom": 145, "magnetic_order": "antiferromagnetic", "kind_of_order_is_decided_in_this_method": false}, "notes_on_the_results": {"notes": ["In the calculated order, spins are parallel out to 3.71 Å, and opposed in all of the Fe2–Fe2 pairs at 3.74 Å and in none of the Fe1–Ni pairs at 3.74 Å. An element's sites are numbered as they come in the structure. The real crystal's pattern can be another.", "It isn't an altermagnet, since a translation takes one spin's atoms to the other's, which makes the two spins' bands the same at every k-point. Of the orders that were searched, the best altermagnet lies 147 meV per Fe or Ni atom higher. That compares the best order of each sort on the structure and k-points of the search's rougher runs, and so leaves out what each gains by relaxing.", "The remaining notes are on the crystal's structure and ground state.", "The magnetic order is undecided, since the lowest states are too close to rank with confidence."]}}